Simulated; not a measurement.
{"title": "Electromigration barriers: the Al vacancy on Al(311)", "crystal": {"formula": "Al", "structure": "fcc", "space group": "Fm-3m (225)", "r²SCAN conventional cell's edges in Å, and its angles": [3.995, 3.995, 3.995, 90.0, 90.0, 90.0]}, "face": "An ideal cut, bare and relaxed, with no search for a reconstruction.", "method": "Plane-wave PAW DFT, in a periodic slab of 72 atoms, 9.6 Å thick, with its lowest layers held, about 15 Å of vacuum and a dipole correction, at the perfect crystal's lattice at 0 K, with no spin–orbit coupling or zero-point energy. The learned potential PET-MAD proposed the starting structures, and gives none of the values. Structures and vibrations are r²SCAN's, without spin, with 0.25 eV of Gaussian smearing and k-points about 0.19 Å⁻¹ apart. Energies are single points on an interpolated mesh that is twice as fine, extrapolated from 0.15 eV of smearing to none, each with a search for lower electronic and magnetic states at 0.29 Å⁻¹. PBEsol and RPBE take those structures, scaled to their own volumes of the crystal. The smooth cutoff's middle is 360 eV in r²SCAN and 360 eV in the others. The vibrations of the saddle of hop 2 were run separately, in 2 minutes on an H100, and aren't among its listed runs.", "lab_check": "This method missed its lab check. The main method differed from 11 measured barriers of a metal's own adatom, on faces of Al, Cu, Ir, Rh and W, by 22% on average (9 too high), and gave no value for 1 more. Our limit for passing is 20%. Vacancies, formation energies and compounds' faces are unchecked.", "our_tests": "In r²SCAN, on pure metals, larger slabs moved 47 defects' easiest barriers on average by 5% of their mean size (0.29 eV at most, and 8 by over 10%), their formation energies by 10% (0.22 eV, and 22), and 39 activation energies by 4% (0.28 eV, and 7). Denser k-points moved barriers and activation energies by under 1% on average, and δD's prefactor by up to twofold. Compounds' faces weren't tested so. A search can miss a lower form or route. ", "about": "As this defect travels it carries 1 Al atom the other way. A migration barrier is the highest saddle of the lowest route found on which the defect advances without end, over the lowest form that has the same atoms, which needn't lie on that route. How much it carries depends on its number too, so the activation energy adds its formation energy, with atoms taken from or given to the bulk. δD is its number per area in equilibrium, with its vibrations' entropy, times its diffusion coefficient and an atom's volume, on a terrace with no steps or thermal expansion. Neither δD nor the activation energy is given where it forms for under 0.15 eV in this slab, since a face with so cheap a defect wouldn't stay as it was cut. Rates are from classical harmonic transition-state theory, with the forms in equilibrium with each other, and are poor for barriers under about 0.15 eV. All methods use r²SCAN's vibrations of all the free atoms, in which any mode under 0.8 THz counts as that, but for a saddle's unstable one. Diffusion is that of a walk on the listed hops. A hop with no prefactor of its own takes that of r²SCAN's limiting one, and a form with no vibrations of its own takes the entropy of r²SCAN's lowest. The walk's count of parallel paths can be threefold off. The temperatures stand for a working chip, an accelerated test and the hottest step in making its wiring, at zero pressure. The current's force isn't calculated here. Lengths are in Å, volumes in Å³, charges in e and moments in μB. Bader charges are rough, and are left out where the program found their basins unstable.", "search": {"about": "The potential tried hops of near atoms into an empty site, and of two in a chain where one alone fell back. The defect had to stay within about 5 Å across, with at most three further misplaced atoms or empty sites, and no deeper than 1.6 Å. It sought no saddle over 7 eV. r²SCAN screened the likely hops by single points, and refined the lowest routes by climbing-image elastic bands.", "on the potential": {"forms": 2, "elastic bands": 20}, "in r²SCAN": {"single points": 11, "relaxations": 2, "elastic bands": 4}}, "formation energy of its lowest form, eV": {"r²SCAN": 0.19, "PBEsol": 0.22, "RPBE": 0.18, "spread": "0.04 eV, or 22% of their mean size"}, "supercell": [[5.6496, 9.3688, 0.0], [-5.6496, 9.3688, 0.0], [0.0, 0.0, 25.0]], "top layers of the clean face, in r²SCAN": {"Al": {"mean Bader charge": 0.02}}, "forms, with energies over each method's lowest": [{"form": 1, "energy, eV": {"r²SCAN": 0.0, "PBEsol": 0.0, "RPBE": 0.0}, "in r²SCAN": {"parts": [{"part": "Al vacancy", "site's depth under the top": 0.0, "neighbours": {"Al": "2 at 2.76, 2 at 2.78, 1 at 2.89, 2 at 2.94"}, "neighbours in the perfect cell": {"Al": "3 at 2.79, 4 at 2.83"}}], "structure": {"elements, in order": "Al71", "positions": [[0.0, 11.0722, 6.5], [-1.4124, 13.2015, 7.7045], [-1.4124, 10.6464, 8.909], [0.0, 12.7756, 10.1135], [1.4124, 15.7566, 6.5], [0.0, 17.8859, 7.7045], [0.0, 15.3308, 8.909], [-4.2372, 8.0912, 10.1135], [1.4124, 6.3878, 6.5], [0.0, 8.5171, 7.7045], [0.0, 5.962, 8.909], [1.4124, 8.0912, 10.1135], [2.8248, 11.0722, 6.5], [1.4124, 13.2015, 7.7045], [1.4124, 10.6464, 8.909], [2.8248, 12.7756, 10.1135], [-1.4124, 6.3878, 6.5], [-2.8248, 8.5171, 7.7045], [-2.8248, 5.962, 8.909], [-1.4124, 8.0912, 10.1135], [-2.8248, 11.0722, 6.5], [1.4124, 3.8327, 7.7045], [-4.2372, 10.6464, 8.909], [-2.8248, 12.7756, 10.1135], [-1.4124, 15.7566, 6.5], [2.8248, 8.5171, 7.7045], [2.8248, 5.962, 8.909], [4.2372, 8.0912, 10.1135], [0.0, 1.7034, 6.5], [-1.4124, 3.8327, 7.7045], [4.2372, 10.6464, 8.909], [0.0, 3.4068, 10.1135], [-0.0109, 10.209, 11.3319], [-1.3896, 12.3424, 12.5325], [-1.4352, 9.7928, 13.803], [-0.0063, 11.8923, 15.0521], [1.4101, 14.91, 11.3199], [0.0057, 17.0244, 12.551], [0.0085, 14.4723, 13.7319], [-4.2432, 7.2568, 15.0254], [-1.4231, 14.0141, 16.125], [1.409, 5.5363, 11.3211], [-0.0058, 7.6556, 12.5511], [-0.0086, 5.1036, 13.7319], [1.4423, 7.1898, 14.9696], [-1.4147, 4.6694, 16.1232], [2.8249, 10.225, 11.3026], [1.4177, 12.348, 12.5497], [1.418, 9.7899, 13.6976], [2.8243, 11.9156, 15.0143], [0.1122, 9.3191, 16.0731], [-1.4103, 5.5411, 11.3199], [-2.8249, 7.6721, 12.581], [-2.825, 5.1009, 13.729], [-1.4053, 7.2565, 15.0264], [1.4137, 14.0385, 16.123], [-2.8248, 10.2186, 11.3314], [1.3894, 2.9738, 12.5325], [-4.215, 9.7933, 13.8023], [-2.825, 11.9462, 14.9268], [-0.1108, 18.6877, 16.0725], [-1.4093, 14.905, 11.3211], [2.8248, 7.6561, 12.5167], [2.8247, 5.0864, 13.7019], [4.2077, 7.1896, 14.9691], [1.4226, 4.6452, 16.1247], [0.0107, 0.8401, 11.332], [-1.4175, 2.979, 12.5498], [4.2315, 9.7897, 13.6979], [0.0055, 2.5236, 15.052], [2.8257, 9.3257, 16.0931]]}}}, {"form": 2, "energy, eV": {"r²SCAN": 0.62, "PBEsol": 0.62, "RPBE": 0.55}, "in r²SCAN": {"parts": [{"part": "Al vacancy", "site's depth under the top": 1.1}]}}], "hops, with energies likewise": [{"hop": 1, "from form": 1, "to form": 1, "moves": ["Al goes 3.05 Å, from Al's site to Al's site"], "saddle, eV": {"r²SCAN": 0.61, "PBEsol": 0.55, "RPBE": 0.53}, "r²SCAN Vineyard prefactor from form 1, THz": 14.0}, {"hop": 2, "from form": 2, "to form": 1, "moves": ["Al goes 2.68 Å, from Al's site to Al's site"], "saddle, eV": {"r²SCAN": 0.85, "PBEsol": 0.81, "RPBE": 0.75}, "r²SCAN Vineyard prefactor from form 1, THz": 17.0}, {"hop": 3, "from form": 1, "to form": 2, "moves": ["Al goes 2.89 Å, from Al's site to Al's site"], "saddle, eV": {"r²SCAN": 0.89, "PBEsol": 0.77, "RPBE": 0.76}, "r²SCAN Vineyard prefactor from form 1, THz": 350.0}, {"hop": 4, "from form": 1, "to form": 1, "moves": ["Al goes 2.85 Å, from Al's site to Al's site", "Al goes 2.74 Å, from Al's site to Al's site"], "saddle, eV": {"r²SCAN": 0.96, "PBEsol": 0.83, "RPBE": 0.8}, "r²SCAN Vineyard prefactor from form 1, THz": 130.0}], "directions": {"along [0-11]": {"the hops in one period of r²SCAN's route, each in some orientation and sense": [1], "limiting hop": {"r²SCAN": 1, "PBEsol": 1, "RPBE": 1}, "migration barrier, eV": {"r²SCAN": 0.61, "PBEsol": 0.55, "RPBE": 0.53, "spread": "0.08 eV, or 14% of their mean size"}, "activation energy, with its formation, eV": {"r²SCAN": 0.8, "PBEsol": 0.77, "RPBE": 0.71, "spread": "0.09 eV, or 12% of their mean size"}, "rates": {"r²SCAN unstable mode, i THz": 1.3, "r²SCAN Vineyard prefactor from form 1, in the fixed cell, THz": 14.0, "log10 of the passages over one such saddle each way, per second, over the number of defects in the lowest form": {"100 °C": {"r²SCAN": 5.0, "PBEsol": 5.8, "RPBE": 6.0, "spread": 1.0}, "300 °C": {"r²SCAN": 7.8, "PBEsol": 8.3, "RPBE": 8.5, "spread": 0.7}, "400 °C": {"r²SCAN": 8.6, "PBEsol": 9.0, "RPBE": 9.2, "spread": 0.6}}}, "log10 of the defect's own diffusion coefficient at 300 °C, in cm²/s": {"r²SCAN": -7.3, "PBEsol": -6.8, "RPBE": -6.6}, "log10 of δD, in cm³/s": {"100 °C": {"r²SCAN": -20.8, "PBEsol": -20.4, "RPBE": -19.6, "spread": 1.2}, "300 °C": {"r²SCAN": -17.0, "PBEsol": -16.8, "RPBE": -16.2, "spread": 0.8}, "400 °C": {"r²SCAN": -16.0, "PBEsol": -15.8, "RPBE": -15.3, "spread": 0.7}}, "limiting saddle, in r²SCAN": {"moving atoms": [{"element": "Al", "off the straight line": 0.5, "neighbours": {"Al": "1 at 2.62, 1 at 2.76, 2 at 2.79"}}], "structure": {"elements, in order": "Al71", "positions": [[0.0, 11.0722, 6.5], [-1.4124, 13.2015, 7.7045], [-1.4124, 10.6464, 8.909], [0.0, 12.7756, 10.1135], [1.4124, 15.7566, 6.5], [0.0, 17.8859, 7.7045], [0.0, 15.3308, 8.909], [-4.2372, 8.0912, 10.1135], [1.4124, 6.3878, 6.5], [0.0, 8.5171, 7.7045], [0.0, 5.962, 8.909], [1.4124, 8.0912, 10.1135], [2.8248, 11.0722, 6.5], [1.4124, 13.2015, 7.7045], [1.4124, 10.6464, 8.909], [2.8248, 12.7756, 10.1135], [-1.4124, 6.3878, 6.5], [-2.8248, 8.5171, 7.7045], [-2.8248, 5.962, 8.909], [-1.4124, 8.0912, 10.1135], [-2.8248, 11.0722, 6.5], [1.4124, 3.8327, 7.7045], [-4.2372, 10.6464, 8.909], [-2.8248, 12.7756, 10.1135], [-1.4124, 15.7566, 6.5], [2.8248, 8.5171, 7.7045], [2.8248, 5.962, 8.909], [4.2372, 8.0912, 10.1135], [0.0, 1.7034, 6.5], [-1.4124, 3.8327, 7.7045], [4.2372, 10.6464, 8.909], [0.0, 3.4068, 10.1135], [0.0149, 10.219, 11.3024], [-1.4124, 12.3757, 12.5269], [-1.4125, 9.7948, 13.5906], [0.0032, 11.8906, 15.0203], [1.4124, 14.8974, 11.3262], [0.0014, 17.0222, 12.5376], [0.0193, 14.4645, 13.7282], [-4.2414, 7.236, 15.0274], [-1.4125, 14.0247, 16.1224], [1.4123, 5.5285, 11.3263], [0.0096, 7.651, 12.5517], [-0.0059, 5.1036, 13.7422], [1.4164, 7.2361, 15.0273], [-1.4124, 4.6905, 16.1192], [2.8202, 10.2199, 11.3258], [1.4258, 12.333, 12.5607], [1.3819, 9.7807, 13.7905], [2.8198, 11.8972, 15.0523], [-1.4121, 9.8035, 16.2134], [-1.4124, 5.5409, 11.3248], [-2.8344, 7.6509, 12.5517], [-2.819, 5.1036, 13.7422], [-1.4125, 7.3183, 15.015], [1.411, 14.0292, 16.1333], [-2.8398, 10.219, 11.3024], [1.3989, 2.9642, 12.5607], [-4.2069, 9.7807, 13.7904], [-2.828, 11.8904, 15.0203], [-0.0691, 18.6831, 16.0575], [-1.4124, 14.9136, 11.3264], [2.8233, 7.6534, 12.5376], [2.8054, 5.0957, 13.7282], [4.2371, 7.1758, 14.9458], [1.4137, 4.6604, 16.1333], [0.0045, 0.8511, 11.3258], [-1.4124, 2.9793, 12.5567], [4.2371, 9.7829, 13.6896], [0.005, 2.5283, 15.0523], [2.8937, 9.3144, 16.0576]]}}}, "across [0-11]": {"the hops in one period of r²SCAN's route, each in some orientation and sense": [3, 2], "limiting hop": {"r²SCAN": 3, "PBEsol": 2, "RPBE": 3}, "migration barrier, eV": {"r²SCAN": 0.89, "PBEsol": 0.81, "RPBE": 0.76, "spread": "0.14 eV, or 17% of their mean size"}, "activation energy, with its formation, eV": {"r²SCAN": 1.09, "PBEsol": 1.03, "RPBE": 0.94, "spread": "0.15 eV, or 15% of their mean size"}, "rates": {"r²SCAN unstable mode, i THz": 3.0, "r²SCAN Vineyard prefactor from form 1, in the fixed cell, THz": 350.0, "prefactor in a method with another limiting hop or lowest form, from r²SCAN's vibrations of those, as used, THz": {"PBEsol": 17.0}, "log10 of the passages over one such saddle each way, per second, over the number of defects in the lowest form": {"100 °C": {"r²SCAN": 2.5, "PBEsol": 2.4, "RPBE": 4.3, "spread": 1.9}, "300 °C": {"r²SCAN": 6.7, "PBEsol": 6.2, "RPBE": 7.9, "spread": 1.7}, "400 °C": {"r²SCAN": 7.9, "PBEsol": 7.2, "RPBE": 8.9, "spread": 1.7}}}, "log10 of the defect's own diffusion coefficient at 300 °C, in cm²/s": {"r²SCAN": -8.4, "PBEsol": -7.4, "RPBE": -7.2}, "log10 of δD, in cm³/s": {"100 °C": {"r²SCAN": -23.3, "PBEsol": -22.4, "RPBE": -21.4, "spread": 1.9}, "300 °C": {"r²SCAN": -18.1, "PBEsol": -17.5, "RPBE": -16.8, "spread": 1.3}, "400 °C": {"r²SCAN": -16.7, "PBEsol": -16.1, "RPBE": -15.5, "spread": 1.2}}, "limiting saddle, in r²SCAN": {"moving atoms": [{"element": "Al", "off the straight line": 0.32, "neighbours": {"Al": "2 at 2.75, 2 at 2.96, 2 at 3.30"}}], "structure": {"elements, in order": "Al71", "positions": [[0.0, 11.0722, 6.5], [-1.4124, 13.2015, 7.7045], [-1.4124, 10.6464, 8.909], [0.0, 12.7756, 10.1135], [1.4124, 15.7566, 6.5], [0.0, 17.8859, 7.7045], [0.0, 15.3308, 8.909], [-4.2372, 8.0912, 10.1135], [1.4124, 6.3878, 6.5], [0.0, 8.5171, 7.7045], [0.0, 5.962, 8.909], [1.4124, 8.0912, 10.1135], [2.8248, 11.0722, 6.5], [1.4124, 13.2015, 7.7045], [1.4124, 10.6464, 8.909], [2.8248, 12.7756, 10.1135], [-1.4124, 6.3878, 6.5], [-2.8248, 8.5171, 7.7045], [-2.8248, 5.962, 8.909], [-1.4124, 8.0912, 10.1135], [-2.8248, 11.0722, 6.5], [1.4124, 3.8327, 7.7045], [-4.2372, 10.6464, 8.909], [-2.8248, 12.7756, 10.1135], [-1.4124, 15.7566, 6.5], [2.8248, 8.5171, 7.7045], [2.8248, 5.962, 8.909], [4.2372, 8.0912, 10.1135], [0.0, 1.7034, 6.5], [-1.4124, 3.8327, 7.7045], [4.2372, 10.6464, 8.909], [0.0, 3.4068, 10.1135], [0.0064, 10.2169, 11.3116], [-1.4151, 12.349, 12.5441], [-1.4276, 9.7911, 13.6821], [-0.0492, 11.8875, 15.0036], [1.4132, 14.9057, 11.3271], [-0.0014, 17.0297, 12.5522], [0.0006, 14.485, 13.7397], [-4.2185, 7.2663, 15.0227], [-1.4594, 13.9445, 16.0837], [1.4064, 5.54, 11.3177], [0.0015, 7.6611, 12.5522], [0.0002, 5.1163, 13.7399], [1.4099, 7.205, 15.0461], [-1.3803, 4.6737, 16.1286], [2.8249, 10.2173, 11.3255], [1.4194, 12.3457, 12.5581], [1.4191, 9.7837, 13.7392], [2.8252, 11.9227, 15.0459], [-0.0492, 9.3684, 16.0997], [-1.4132, 5.5369, 11.3272], [-2.8247, 7.6544, 12.5425], [-2.8244, 5.0995, 13.746], [-1.4305, 7.2662, 15.0228], [1.3816, 14.0427, 16.1286], [-2.8248, 10.2234, 11.2982], [1.4157, 2.9804, 12.5439], [-4.2229, 9.7908, 13.6816], [-2.8267, 10.3779, 15.9729], [0.048, 18.7366, 16.0997], [-1.4066, 14.9087, 11.3176], [2.8248, 7.6515, 12.5575], [2.8252, 5.0871, 13.7203], [4.2401, 7.2047, 15.0458], [1.4608, 4.5749, 16.0834], [-0.0063, 0.8481, 11.3115], [-1.4189, 2.9768, 12.5581], [4.23, 9.7838, 13.7393], [0.0499, 2.5186, 15.0034], [2.8246, 9.3439, 16.1327]]}}}}, "repeated in a wider and thicker slab of 132 sites, with no vibrations": {"formation energy, eV": {"r²SCAN": 0.25, "PBEsol": 0.28, "RPBE": 0.23}, "migration barrier, eV": {"along [0-11]": {"r²SCAN": 0.53, "PBEsol": 0.48, "RPBE": 0.46}, "across [0-11]": {"r²SCAN": 0.82, "PBEsol": 0.76, "RPBE": 0.7}}}, "for reference, copper's vacancy on (111), calculated alike": {"migration barrier, eV": {"r²SCAN": 0.74, "PBEsol": 0.75, "RPBE": 0.63}, "activation energy, with its formation, eV": {"r²SCAN": 1.61, "PBEsol": 1.68, "RPBE": 1.35}}, "run_times": ["r²SCAN relaxation of the crystal, and its stresses in each functional, in the DFT code (1 atoms): 11 s on 16 vCPUs (AMD EPYC).", "r²SCAN relaxation of the clean face in the DFT code, 2 runs (9 to 11 atoms): 9 to 11 s each on 16 vCPUs (AMD EPYC, Intel Xeon).", "r²SCAN relaxation, 2 runs (72 to 132 atoms): 23 to 24 s each on 16 vCPUs (AMD EPYC, AMD EPYC 9755).", "r²SCAN single point, with a search for lower electronic states, in the DFT code, 10 runs (71 to 131 atoms): 73 to 407 s each on 16 vCPUs (AMD EPYC, AMD EPYC 9755, Intel Xeon).", "PBEsol single point, with a search for lower electronic states, in the DFT code, 5 runs (71 to 132 atoms): 10 to 19 s each on one H100.", "RPBE single point, with a search for lower electronic states, in the DFT code, 5 runs (71 to 72 atoms): 11 to 14 s each on one H100.", "r²SCAN vibrations in the DFT code (72 atoms): 18 s on one H100.", "search for forms and paths on a learned potential, 3 runs (71 to 131 atoms): 136 to 391 s each on 16 vCPUs (AMD EPYC, Intel Xeon).", "r²SCAN single points on proposed structures in the DFT code, 4 runs (71 to 131 atoms): 11 to 16 s each on one H100.", "r²SCAN relaxation, 4 runs (71 to 131 atoms): 9 to 12 s each on one H100.", "r²SCAN climbing-image elastic band in the DFT code, 4 runs (71 to 131 atoms): 15 to 24 s each on one H100.", "r²SCAN climbing-image elastic band in the DFT code, 4 runs (71 to 131 atoms): 202 to 370 s each on 16 vCPUs (AMD EPYC, AMD EPYC 9755, Intel Xeon).", "PBEsol single point, with a search for lower electronic states, in the DFT code, 9 runs (71 to 131 atoms): 41 to 225 s each on 16 vCPUs (AMD EPYC, Intel Xeon).", "RPBE single point, with a search for lower electronic states, in the DFT code, 9 runs (71 to 132 atoms): 38 to 160 s each on 16 vCPUs (AMD EPYC, Intel Xeon).", "r²SCAN vibrations, for some of the atoms, in the DFT code, 9 runs (71 atoms): 521 to 3,499 s each on 16 vCPUs (AMD EPYC, Intel Xeon).", "r²SCAN single point, with a search for lower electronic states, in the DFT code, 4 runs (71 to 132 atoms): 12 to 18 s each on one H100."]}